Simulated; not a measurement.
{"property": "adsorption energy beyond DFT", "adsorbate": "HNMe2", "adsorbate_name": "dimethylamine", "adsorbate_formula": "C2H7N", "surface": "bare Mo(110)", "series": ["Adsorption of ammonia and the methylamines on bare Mo(110), changing the number of methyl groups", "Adsorption of the secondary amines on bare Mo(110), changing the alkyl groups", "Adsorption of HNMe2 on the close-packed faces of bare metals, changing the metal", "Adsorption of HNMe2 on the metals, nitrides and oxides that meet in selective deposition, changing the surface"], "definition": "The energy of the slab with one adsorbate, less those of the relaxed clean slab and the free adsorbate, so that a negative one means binding. It has no zero-point, thermal or spin–orbit term.", "slab": "The slab was cut from the bulk crystal, with 4 atomic layers. The lowest 2 are held at the bulk's places. Its cell has 64 Mo, and one adsorbate on one side, which is 0.89 per nm².", "structures": "A value beyond DFT is from single points on r²SCAN+rVV10's lattice and structures, and not at its own minimum. The structure with the adsorbate is the lowest found in which it stays whole, from poses that learned potentials proposed. Its N is bonded to 1 Mo of the surface.", "methods": {"RPA": "Exact exchange and the RPA's correlation on PBEsol's orbitals, with PAW, cutoffs of 570 eV for the orbitals and 200 eV for the response, and the DFT code's own corrections for that cutoff and for the mesh. It takes the whole slab, without spin, in a cell 24 Å high, with a shifted 2×2 mesh, and the free adsorbate in a box. The slab has Fermi–Dirac smearing of 0.1 eV.", "the functionals": "Plane-wave PAW DFT, with a dipole correction and Gaussian smearing of 0.2 eV, extrapolated to none. r²SCAN+rVV10 relaxed the slabs at a cutoff of 570 eV with a Γ-centred 3×3 mesh. rev-vdW-DF2 and vdW-DF2 each relaxed the lowest structure and its references again, with no search of its own (so a looser form may be lower in it) and with the slab scaled to its own lattice, at 510 eV (570 for vdW-DF2). The free adsorbate is in a box, at Γ with 0.01 eV of smearing, relaxed from a conformer that the learned potential OrbMol chose. The DFT code's cutoffs are the middle of a smooth edge, and its single points have its search for lower electronic states. The slab's runs have no spin."}, "known_errors": {"beyond DFT": "This sort of face and adsorbate is unchecked against measurements. Against 16 measured energies of NH₃ and small organic molecules on Cu, Ag, Au and Pt, RPA erred by 0.12 eV (18%) on average, and missed our marks for changes between like cases; r²SCAN+rVV10 erred by 0.22 eV (31%) in the same cases. In tests of convergence alone, a finer mesh or a higher response cutoff moved the RPA by 0.01 eV (1%) on average.", "the functionals": "Against 16 measured energies of NH₃ and small organic molecules on Cu, Ag, Au and Pt, r²SCAN+rVV10 failed our check. It missed them by 0.22 eV on average (31% of their mean), always binding too strongly, and changes between like cases by 0.22 eV (42%). The other methods' errors in the energies were 11% in rev-vdW-DF2, 34% in vdW-DF2 and 55% in RPBE (4 cases). Against the RPA on its own structures, on Cu, Ru, Mo and TiN, r²SCAN+rVV10 bound molecules more strongly by 0.42 eV on average (44%, in 38 cases), and atoms and radicals by 0.45 eV (12%, in 17). rev-vdW-DF2 did so by 21% and 13%. In 70 random cases, two searches that were at least as thorough as this one differed by over 0.05 eV in five (by up to 1.2 eV, or about 50%), and in a sixth only one of them found a minimum with the molecule whole. So a lower structure is missed in a few per cent or more. In 25 cases, 1.3 to 2 times the area moved the energy by 0.02 eV on average (1%), and 0.19 at most. On ten metallic faces two more held layers moved CO's and O's energies by 0.06 eV on average (2%), and by 0.13 at most."}, "adsorption_energy_eV": {"RPA": -1.22, "r²SCAN+rVV10": -1.45, "rev-vdW-DF2": -1.31, "vdW-DF2": -1.0}, "agreement": "All the methods agree on the sign.", "structure": {"about": "In Å, from the slab's nearest atom, with z along the outward normal.", "cell_ang": [[10.891, 0.0, 0.0], [-3.63, 10.268, 0.0], [0.0, 0.0, 28.0]], "adsorbate": ["C -0.12 1.34 2.97", "N -0.12 0.02 2.32", "C 0.80 -0.89 3.02", "H -0.89 1.98 2.52", "H -0.32 1.24 4.05", "H 0.86 1.81 2.83", "H -1.06 -0.37 2.41", "H 0.69 -1.90 2.62", "H 0.59 -0.91 4.10", "H 1.83 -0.56 2.86"], "nearest_atoms_of_the_slab": ["Mo 0.00 0.00 0.00", "Mo -0.93 2.58 -0.15", "Mo 0.89 -2.57 -0.15", "Mo -2.75 -0.01 -0.16", "Mo 2.71 0.01 -0.15", "Mo 1.82 2.58 -0.15", "Mo -1.84 -2.58 -0.14", "Mo -3.65 2.57 -0.14", "Mo 3.62 -2.56 -0.14", "Mo -1.83 5.14 -0.14"]}, "run_times": ["the RPA on PBEsol's orbitals, in the DFT code (74 atoms): 229 s on one H200.", "the RPA on PBEsol's orbitals, in the DFT code (64 atoms): 235 s on one H100.", "the RPA on PBEsol's orbitals, for the free adsorbate, in the DFT code (10 atoms): 26 s on one H100."]}